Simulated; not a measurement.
{"formula": "K2PuO4(O2)", "space_group": "C2/m", "property": "relaxed structure and formation energy", "method": {"name": "r²SCAN", "program": "dft", "known_error": "On compounds of Pa to Cm in our tests, with or without rVV10, it missed over 50 measured formation enthalpies by 0.07 to 0.08 eV per atom and 147 volumes by 2.2% on average."}, "notes": ["A learned potential took the relaxation's first steps, and DFT finished it. No distortion of lower symmetry was looked for, except any that an order of spins or orbitals brings, so the crystal may be unstable against one.", "The values with spin–orbit coupling rest on a further run, with no atom moved and the spins started along c. All the others leave it out. With Pa to Cm we haven't tested the coupling's effect on the formation energy against measurement, and it can differ much between functionals and between programs.", "The hull is built from a list of measured and predicted phases of these elements, in the same method. Most of those were relaxed by a learned potential and then loosely by DFT, which in a few left the potential's cell as it was.", "In our tests the cohesive energies of Th to Cm missed by up to 1 eV per atom.", "The density takes Pu's mass number as 244.", "A label such as O1 counts that element's sites, in the structure's order.", "The formation energy is relative to bcc K, distorted δ-Pu (not its usual form, antiferromagnetic in r²SCAN, unlike the real metal) and O₂ molecules.", "Our list of phases has no other structure of this formula, so none was compared.", "A partly filled 5f shell has several states in r²SCAN, and a calculation can end in one that is up to 0.1 eV per atom above the lowest, with another gap and another ranking of the magnetic orders.", "The moments on plutonium are the spins alone, without the orbital moment, which opposes the spin and is usually as large or larger. The real moments on plutonium, and their order, may be quite different, or they may vanish.", "Plutonium has no stable isotope, so this crystal is radioactive.", "With spin–orbit coupling a gap in r²SCAN is usually too narrow, so it needn't be nearer the real one than the gap without.", "r²SCAN can choose the wrong magnetic order, or give one to a crystal that really has none."], "caution": "Some of these results are doubtful; see the notes after them.", "structure": {"cell": {"a": 7.422, "b": 11.124, "c": 5.363, "beta": 130.78}, "sites": [["K", "4g", 0, 0.3341, 0], ["Pu", "2a", 0, 0, 0], ["O", "4i", 0.1026, 0, 0.5317], ["O", "8j", 0.225, 0.1197, 0.1606]], "relaxed_in": "r²SCAN", "before_relaxation": {"source": "a calculated one from the Alexandria database", "space_group": "C2/m", "cell": {"a": 7.544, "b": 11.315, "c": 5.376, "beta": 131.1}, "sites": [["K", "4g", 0, 0.334, 0], ["Pu", "2a", 0, 0, 0], ["O", "4i", 0.1015, 0, 0.5254], ["O", "8j", 0.2256, 0.1193, 0.1636]]}}, "values": {"formation_energy_eV_per_atom": -1.874, "energy_above_hull_meV_per_atom": 57, "cohesive_energy_eV_per_atom": 4.32, "band_gap_eV": 0.88, "gap_is_direct": false, "least_direct_gap_eV": 0.93, "density_g_per_cm3": 4.14, "volume_Å3_per_atom": 18.63, "magnetic_order": "ferromagnetic", "kind_of_order_is_decided_in_this_method": false, "net_moment_μB_per_formula_unit": 2.0, "formation_energy_with_spin_orbit_eV_per_atom": -1.923, "band_gap_with_spin_orbit_eV": 0.77, "dimensions_of_bonding": 3, "is_polar": false, "nearest_neighbours_Å": {"O–O": 1.33, "Pu–O": 1.85, "K–O": 2.71}, "neighbours": {"K": "8 O (6 at 2.71 to 2.96 and 2 at 3.56 Å) [2 more O at 3.86 Å]", "Pu": "6 O (4 at 1.85 and 2 at 2.42 Å) [PuO₆ octahedron, uneven bonds; 2 more O at 3.06 Å]", "O1": "1 O at 1.33 Å, 1 Pu at 2.42 Å and 2 K at 2.96 Å", "O2": "1 Pu at 1.85 Å and 3 K (1 at 2.71, 1 at 2.73 and 1 at 3.56 Å)"}, "shortest_distances_of_other_pairs_Å": {"K–K": 3.69, "K–Pu": 3.72}, "lowest_mixture_of_other_formulas": [{"formula": "K5Pu3O12", "space_group": "P-62m", "share_of_atoms": 0.741, "formation_energy_eV_per_atom": -2.46, "structure_is_from": "Alexandria"}, {"formula": "O2", "space_group": "C2/m", "share_of_atoms": 0.148, "formation_energy_eV_per_atom": -0.028, "structure_is_from": "the Materials Project"}, {"formula": "KO2", "space_group": "P2_1/c", "share_of_atoms": 0.111, "formation_energy_eV_per_atom": -0.941, "structure_is_from": "the Materials Project"}], "energy_above_that_mixture_meV_per_atom": 57}, "notes_on_the_results": {"notes": ["The magnetic order is undecided, since the lowest states are too close to rank with confidence.", "The band gap is indirect, from the zone-boundary point k = (0, 0, 0.5) to the zone-boundary point k = (0.5, 0.5, 0). Both edges of the gap belong to the minority spin. The least direct gap within one spin lies at the zone-boundary point k = (0, 0, 0.5). r²SCAN puts the filled 5f levels of plutonium too high and the empty ones too low, so the real gap may be much wider than r²SCAN's, as it was by 1.5 to 2 eV in our tests of three dioxides. Here k is in the reciprocal axes of the conventional cell."]}, "run_times": {"relaxation_and_ground_state": ["The learned potential PET-OMat, first guess at the structure, which DFT may not use (9 atoms): 10 s on 4 vCPUs (AMD EPYC).", "r²SCAN single point, 11 runs: from 16 s (9 atoms, 75 k-points, light settings) to 39 s (9 atoms, 96 k-points, spin-polarised, light settings) on 4 vCPUs (Intel Xeon), summing to 5.7 min.", "r²SCAN single point, 20 runs: from 14 s (9 atoms, 600 k-points) to 5.3 min (36 atoms, 96 k-points, spin-polarised) on 16 vCPUs (Intel Xeon), summing to 21 min.", "r²SCAN relaxation, 4 runs: from 20 s (9 atoms, 256 k-points, 2 steps) to 8.0 min (36 atoms, 40 k-points, spin-polarised, 6 steps) on 16 vCPUs (Intel Xeon), summing to 10 min.", "r²SCAN single point with band energies, 3 runs (9 atoms, 384 k-points, spin-polarised): from 34 s (bands at 40 k-points) to 40 s (bands at 217 k-points) on 16 vCPUs (Intel Xeon), summing to 1.9 min.", "r²SCAN single point with band energies (9 atoms, 75 k-points, bands at 18 k-points, spin-polarised): 40 s on 4 vCPUs (Intel Xeon).", "r²SCAN+SOC single point with band energies, 2 runs (9 atoms, 75 k-points): 90 s (bands at 18 k-points) and 2.1 min (with a search for the band edges over many further k-points) on 16 vCPUs (Intel Xeon).", "Together these used 10 vCPU-hours."]}}